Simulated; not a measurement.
{"formula": "Pb2CdO2Cl2", "space_group": "C2/m", "property": "Seebeck coefficient against doping and temperature", "of": {"carriers": "electrons"}, "method": {"name": "Boltzmann equation at a constant relaxation time, on HSE06's bands with spin–orbit coupling, as our own script fitted them to its levels and r²SCAN's", "program": "The DFT code and BoltzTraP2 26.3.1", "known_error": "In our only tests with gaps over 1 eV in r²SCAN, on three oxides and TiCoSb, whose gaps reach 2.2 eV, it fell short of all 14 measured coefficients, typically by a third."}, "notes": ["BoltzTraP2 interpolated the bands from 285 k-points that symmetry leaves distinct, and misses further points near the edges by about 1 meV.", "Each mass is that of one parabolic band with as many electrons and the same conductivity or Seebeck coefficient.", "The values without an axis are for grains of all orientations side by side. In so low a symmetry the axes are the conductivity's principal ones, which are found anew at each doping and temperature.", "While one sign of carrier conducts, the coefficient depends on how the relaxation time changes with energy, and not on its length. The second set of values has scattering in proportion to the density of states, which in doped crystals missed measurements by more, nearly always falling short, and sometimes had the wrong sign.", "The highest power factor is sought among the dopings of 10¹⁷ to 10²¹ per cm³ that give the coefficient the carriers' own sign, and leave the Fermi level within 0.5 eV of the gap.", "Doping only moves the Fermi level in the static crystal's bands, which is crude at 10²¹ per cm³. Phonon drag and polarons are left out, and whether the crystal can be so doped or so heated isn't calculated.", "The remaining notes are on the crystal's structure and ground state.", "The gap in r²SCAN+rVV10 is typically 20 to 30% too narrow, by our tests.", "With spin–orbit coupling a gap in r²SCAN+rVV10 is usually too narrow, so it needn't be nearer the real one than the gap without."], "values": {"net_doping_per_cm3": [1e+18, 1e+19, 1e+20, 1e+21], "seebeck_coefficient_microvolt_per_K": {"300 K": [-479, -284, -112, -21], "600 K": [-567, -370, -182, -44], "900 K": [-617, -419, -226, -69]}, "seebeck_coefficient_with_scattering_by_density_of_states_microvolt_per_K": {"300 K": [-425, -234, -79, -15], "600 K": [-519, -322, -142, -27], "900 K": [-572, -375, -186, -37]}, "seebeck_coefficient_by_axis_microvolt_per_K": {"best conducting": {"300 K": [-482, -287, -116, -22], "600 K": [-574, -376, -189, -45], "900 K": [-624, -426, -233, -70]}, "second": {"300 K": [-482, -287, -114, -20], "600 K": [-568, -371, -182, -42], "900 K": [-617, -419, -225, -66]}, "third": {"300 K": [-460, -264, -93, -14], "600 K": [-537, -340, -151, -37], "900 K": [-583, -385, -193, -77]}}, "conductivity_over_relaxation_time_1e18_per_ohm_m_s": {"300 K": [0.052, 0.51, 4.8, 36], "600 K": [0.048, 0.47, 4.6, 36], "900 K": [0.044, 0.44, 4.3, 35]}, "conductivity_over_relaxation_time_by_axis_1e18_per_ohm_m_s": {"best conducting": {"300 K": [0.075, 0.75, 7.2, 62], "600 K": [0.072, 0.72, 7.0, 61], "900 K": [0.069, 0.69, 6.8, 59]}, "second": {"300 K": [0.057, 0.57, 5.5, 40], "600 K": [0.053, 0.53, 5.2, 40], "900 K": [0.05, 0.5, 4.8, 38]}, "third": {"300 K": [0.023, 0.23, 1.8, 6.5], "600 K": [0.018, 0.17, 1.5, 6.5], "900 K": [0.014, 0.14, 1.3, 6.8]}}, "fermi_level_above_the_conduction_band_bottom_eV": {"300 K": [-0.08, -0.02, 0.08, 0.37], "600 K": [-0.21, -0.09, 0.05, 0.37], "900 K": [-0.37, -0.19, 0.01, 0.36]}, "conductivity_mass_in_electron_masses": {"300 K": [0.54, 0.55, 0.58, 0.78], "600 K": [0.59, 0.59, 0.62, 0.79], "900 K": [0.64, 0.64, 0.66, 0.82]}, "seebeck_mass_in_electron_masses": {"300 K": [0.89, 0.89, 0.89, 0.7], "600 K": [0.89, 0.89, 0.88, 0.73], "900 K": [0.87, 0.87, 0.86, 0.79]}, "highest_power_factor_over_relaxation_time_1e10_W_per_m_K2_s": {"300 K": 6.3, "600 K": 16, "900 K": 25}, "doping_at_that_power_factor_per_cm3": {"300 K": 7e+19, "600 K": 2e+20, "900 K": 2e+20}, "seebeck_coefficient_at_that_power_factor_microvolt_per_K": {"300 K": -140, "600 K": -148, "900 K": -158}, "gap_of_these_bands_eV": 3.2}, "structure": {"cell": {"a": 12.288, "b": 3.807, "c": 7.677, "beta": 123.52}, "sites": [["Pb", "4i", 0.183, 0, 0.7587], ["Cd", "2a", 0, 0, 0], ["O", "4i", 0.1947, 0, 0.0688], ["Cl", "4i", 0.432, 0, 0.7014]], "relaxed_in": "r²SCAN+rVV10", "starting_structure": "a calculated one from the Materials Project"}, "ground_state": {"method": "r²SCAN+rVV10", "program": "dft", "energy_above_hull_meV_per_atom": 0, "magnetic_order": "none"}, "notes_on_the_results": {"notes": ["The bands are r²SCAN's, corrected by a fit to HSE06's own levels at 56 k-points. Near the edges the fit misses a point that is left out of it by about 2 meV, on average.", "The bands have a gap of 3.20 eV, against a gap of 2.62 eV in r²SCAN with spin–orbit coupling.", "Within 0.3 eV of their bottom, the conduction bands have minima at a point near k = (0.91, 0, −0.63) (2 valleys). Here k is in the reciprocal axes of the conventional cell. Valleys with a barrier of under 15 meV between them count as one."]}, "run_times": {"this_property": ["r²SCAN single point, 2 runs (7 atoms): 7 s (60 k-points) and 13 s (240 k-points) on 4 vCPUs (AMD EPYC).", "r²SCAN single point with band energies, 2 runs (7 atoms, 60 k-points): 7 s (bands at 18 k-points) and 14 s (bands at 112 k-points) on 4 vCPUs (AMD EPYC).", "r²SCAN+SOC single point with band energies, 4 runs (7 atoms, 60 k-points): from 6 s (bands at 13 k-points) to 21 s (bands at 144 k-points) on 16 vCPUs (AMD EPYC), summing to 54 s.", "r²SCAN+SOC single point with band energies (7 atoms, 60 k-points, bands at 4 k-points): 14 s on 4 vCPUs (AMD EPYC).", "Gaussian-process model of a hybrid's correction to the bands, 3 runs: 1 to 2 s each on 4 vCPUs (AMD EPYC), summing to 5 s.", "HSE06+SOC single point with band energies, 2 runs (7 atoms, 36 k-points, light settings): 52 s (bands at 24 k-points) and 52 s (bands at 19 k-points) on 16 vCPUs (AMD EPYC).", "BoltzTraP2, band interpolation and Boltzmann transport (7 atoms, 5 bands, 285 irreducible k-points): 6 s on 4 vCPUs (AMD EPYC).", "BoltzTraP2, band interpolation and search for valleys (7 atoms, 5 bands, 285 irreducible k-points): 4 s on 4 vCPUs (AMD EPYC).", "Together these used 47 vCPU-minutes."]}}